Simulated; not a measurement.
{"fragment": "CH2NH", "formula": "CH3N", "face": "ScSi(010)", "about": "Part of a network of reactions for the thermal atomic layer deposition of ScSi on itself. The slab was cut from the crystal at rev-vdW-DF2's lattice (a = 3.975, b = 9.870, c = 3.658 Å), and is 7.6 Å thick, with its lowest 50% of atoms held and Sc and Si outermost. In rev-vdW-DF2 it had the lowest surface energy of 26 endings of 9 low-index faces that aren't polar, each in its smallest cell, at chemical potentials midway between those of the film's equilibria with its two neighbouring solids. In rev-vdW-DF2's tests of this slab with Cl, CO and an adatom, a finer k-mesh than the energies' moved an energy of adsorption by up to 0.01 eV (0.6%), a wider cell (where the site was the same) by 0.007 eV (0.3%), and more held layers by 0.02 eV (1.1%), where the percentages are of those energies' mean size. Its low work function can bring the program's warning of density in the vacuum, but 7.5 Å more vacuum moved the energies of HN(CH₃)₂, CH₃ and Br by at most 0.001 eV (0.1% of their binding).", "method": "Plane-wave PAW DFT. rev-vdW-DF2 made the structures and vibrations, from starts that learned potentials proposed, and r²SCAN+rVV10, optB88-vdW and RPBE are single points on those structures. optB88-vdW is close kin to rev-vdW-DF2, so their agreement shows little, and RPBE has no dispersion, so it binds large fragments too weakly. A star marks what is adsorbed. Each fragment is alone in its cell on a clean face, where a film that grows is crowded and rough. Energies are electronic, with no zero-point energy unless they say so. The slab is Sc32Si32, with its lowest 32 atoms held, in a cell of 1.16 nm² by 25 Å, with a dipole correction. Its k-mesh is 2×2 shifted for structures and 3×3 for energies, which are extrapolated from a Gaussian smearing of 0.2 eV. Each energy had a search for lower electronic states. rev-vdW-DF2's also tested for a magnet, and the other methods have spin only where it found one. Free molecules and solids were relaxed in rev-vdW-DF2 too, in cells and meshes of their own, and each method has one cutoff for them and the slab. Atoms count as bonded within 1.22 times the sum of their covalent radii plus 0.1 Å, and hollows of different stacking aren't told apart. Wavenumbers are with the slab held still, so by the reduced mass the stretch of a bond to one of its atoms is too low, by up to about half where that atom is much the lighter.", "search": "The learned potential PET-MAD relaxed 40 starts, which were made by docking it at random sites. It then tried 16 changes to the lowest. Another learned potential relaxed 96 more starts. DFT relaxed 5 of the proposed structures.", "known_errors": ["Against 9 binding energies of H, O and small molecules on Ru, Rh and Ir, derived from measurements, the mean absolute error was 0.33 eV (29% of the mean size) in rev-vdW-DF2, 0.49 (43%) in r²SCAN+rVV10, 0.33 (29%) in optB88-vdW and 0.29 (25%) in RPBE. In rev-vdW-DF2, all of them were too strong. RPBE's error is mostly that of NH₃ and two alkanes, which it binds too weakly or not at all. In rev-vdW-DF2, 7 differences between them of over 0.2 eV (0.61 on average) were 25% off, and 100% had the right sign. So rev-vdW-DF2 missed our pass mark (0.2 eV and 25%, with differences under 50% off and 85% right in sign). Trends between faces are barely tested. No measured case had a halogen, a precursor or a large ligand, or was on Mo or a compound.", "A random 75 early fragments were searched again, about three times as hard and from another seed. In rev-vdW-DF2 that found a state over 0.1 eV lower (3% of a mean formation energy) in 6 of them, by at most 0.8 eV. The larger ones among them had had about 50 to 65 starts on PET-MAD, where later ones have 112."], "adsorption_energy_eV": {"reaction": "CH2NH(g) → CH2NH*", "rev-vdW-DF2": -1.75, "r²SCAN+rVV10": -1.88, "optB88-vdW": -1.8, "RPBE": -1.14, "range": "0.74 eV, 45% of their mean size (0.13 eV without RPBE)", "signs": "agree"}, "formation_energy_eV": {"reaction": "CH4(g) + NH3(g) → CH2NH* + 2 H2(g)", "rev-vdW-DF2": 0.66, "r²SCAN+rVV10": 0.81, "optB88-vdW": 0.54, "RPBE": 1.31, "range": "0.77 eV, 93% of their mean size (0.27 eV without RPBE)", "signs": "agree"}, "desorption": {"about": "Whole, by detailed balance with an ideal gas, assuming that every collision sticks with no barrier, on 15 sites a nm². It may react sooner. The adsorbate's atoms vibrate harmonically on a rigid slab, with imaginary modes and those under 50 cm⁻¹ raised to that, which understates the entropy of what is loosely bound.", "°C": [200, 300, 400], "rev-vdW-DF2_zero_point_change_on_adsorbing_eV": -0.03, "free_energy_of_adsorption_at_10_Pa_eV": {"rev-vdW-DF2": [-0.55, -0.3, -0.05], "r²SCAN+rVV10": [-0.68, -0.43, -0.18], "optB88-vdW": [-0.61, -0.36, -0.11], "RPBE": [0.05, 0.3, 0.55]}, "log10_rate_constant_per_s": {"rev-vdW-DF2": [-1.7, 1.5, 3.7], "r²SCAN+rVV10": [-3.1, 0.3, 2.7], "optB88-vdW": [-2.3, 1.0, 3.3], "RPBE": [4.7, 6.8, 8.2], "range": [7.8, 6.5, 5.5], "range_without_RPBE": [1.4, 1.2, 1.0]}}, "in_rev-vdW-DF2": {"bonded": "C to 2 Sc; N to 1 Sc", "bonds_to_the_slab_Å": {"C1–Sc(s)": [2.23, 2.44], "N4–Sc(s)": [2.01]}, "own_bonds_Å": {"C1–H2": 1.13, "C1–H3": 1.13, "C1–N4": 1.41, "N4–H5": 1.02}, "bader_charge_e": -1.1, "bader_charges_e": {"C1": -0.07, "H2": -0.08, "H3": -0.08, "N4": -1.21, "H5": 0.33}, "work_function_eV": {"clean": 2.93, "with_it": 3.22}, "d_band_centre_of_the_bonded_atoms_when_clean_eV": 1.38, "largest_move_of_a_slab_atom_Å": 0.4, "wavenumbers_cm-1": "96 212 219 324 335 487 515 883 1090 1098 1167 1379 2594 2623 3403", "poses_and_their_eV_above_it_on_the_structures_mesh": [["C to 2 Sc; N to 1 Sc", 0.0], ["C to 1 Sc; N to 2 Sc", 0.0], ["C to 2 Sc; N to 1 Sc", 0.13], ["C to 1 Sc; N to 2 Sc", 0.14]], "structure_Å": "C1 0.00 0.00 1.91; H2 0.27 -1.06 2.20; H3 -1.08 0.18 2.20; N4 0.92 1.01 2.28; H5 1.07 1.18 3.27; Sc(s) 1.26 1.37 0.33; Sc(s) -0.95 -1.03 0.18"}, "run_times": ["a search for a fragment's poses with the learned potential PET-MAD (69 atoms): 149 s on 16 vCPUs (AMD EPYC).", "relaxations with a learned potential, and not DFT (69 atoms): 5 s on one shared H100.", "rev-vdW-DF2 relaxation of a slab, 6 runs (64 to 69 atoms): 66 to 276 s each on 16 vCPUs (AMD EPYC, Intel Xeon).", "rev-vdW-DF2 single point on a slab, with a search for lower electronic states, 4 runs (64 to 69 atoms): 26 to 357 s each on 16 vCPUs (AMD EPYC, Intel Xeon).", "r²SCAN+rVV10 single point on a slab, with a search for lower electronic states, 2 runs (64 to 69 atoms): 99 to 343 s each on 16 vCPUs (AMD EPYC, Intel Xeon).", "optB88-vdW single point on a slab, with a search for lower electronic states, 2 runs (64 to 69 atoms): 34 to 229 s each on 16 vCPUs (AMD EPYC, Intel Xeon).", "RPBE single point on a slab, with a search for lower electronic states, 2 runs (64 to 69 atoms): 40 to 48 s each on 16 vCPUs (Intel Xeon).", "rev-vdW-DF2 force constants of an adsorbate by finite differences in the DFT code (69 atoms): 382 s on 16 vCPUs (AMD EPYC)."]}